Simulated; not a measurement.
{"formula": "Sc6Cu5In", "space_group": "Cmmm", "property": "plasma frequency and Fermi velocity", "method": {"name": "r²SCAN", "program": "Our DFT code and BoltzTraP2 26.3.1", "known_error": "In our tests on 28 metals, its plasma frequencies missed the measured ones by 13% in the median and were mostly too high, most of all in the magnets Fe and FeSn, at 1.7 and 2.6 times the measured."}, "notes": ["BoltzTraP2 interpolated the bands from 7756 irreducible k-points. The sums over the Fermi surface are at 300 K, without spin–orbit coupling. The plasma frequency is Drude's, unscreened. All electrons are taken to have one mean free path λ, which isn't calculated. Correlations that make electrons heavier are left out."], "structure": {"cell": {"a": 4.625, "b": 13.939, "c": 6.672}, "sites": [["Sc", "4k", 0, 0, 0.2316], ["Sc", "8n", 0, 0.3269, 0.2424], ["Cu", "2b", 0.5, 0, 0], ["Cu", "4i", 0, 0.1653, 0], ["Cu", "4j", 0, 0.1593, 0.5], ["In", "2c", 0.5, 0, 0.5]], "relaxed_in": "r²SCAN", "starting_structure": "a calculated one from the Alexandria database"}, "values": {"plasma_frequency_eV": 3.88, "rms_fermi_velocity_1e5_m_per_s": 4.1, "resistivity_times_mean_free_path_1e-16_ohm_m2": 14.2, "lowest_plasma_frequency_eV": 3.61, "highest_plasma_frequency_eV": 4.02, "resistivity_times_mean_free_path_along_best_axis_1e-16_ohm_m2": 13.2, "resistivity_times_mean_free_path_along_worst_axis_1e-16_ohm_m2": 15.8}, "ground_state": {"method": "r²SCAN", "program": "our DFT code", "energy_above_hull_meV_per_atom": 31, "magnetic_order": "none"}, "repeats": [{"of": "a sum over the Fermi surface", "report": ["Fermi surface at 300 K, on the structure that our DFT code relaxed, by BoltzTraP2 on VASP's bands in r²SCAN without spin–orbit coupling.", "The plasma frequency is 4.01 eV along a, 3.99 along b and 3.60 along c, with a root mean square of 3.87. The root-mean-square velocity is 4.09 × 10⁵ m/s. On its own k-mesh and at 300 K, this sum has 0.61 states per eV and atom at the Fermi level.", "With one mean free path for all electrons, the resistivity times that path is 13.3 × 10⁻¹⁶ Ω m² along a, 13.7 along b and 15.8 along c, with a harmonic mean of 14.2.", "Each run chooses its own uniform k-mesh, which here has 56,784 points, so part of any difference from another run may be the mesh's."], "run_times": {"this_calculation": ["BoltzTraP2, band interpolation and Boltzmann transport, 5 runs (12 atoms): from 3 s (10 bands, 72 irreducible k-points) to 62 s (10 bands, 2,800 irreducible k-points) on 4 vCPUs, summing to 84 s.", "BoltzTraP2, band interpolation and Boltzmann transport (12 atoms, 10 bands, 7,756 irreducible k-points): 4.2 min on 32 vCPUs (AMD EPYC)."]}}], "notes_on_the_results": {"notes": ["The plasma frequency is 4.02 eV along a, 4.00 along b and 3.61 along c, with a root mean square of 3.88. On their own k-mesh, these sums have 0.61 states per eV and atom at the Fermi level.", "The resistivity times λ is 13.2 × 10⁻¹⁶ Ω m² along a, 13.7 along b and 15.8 along c, with a harmonic mean of 14.2."]}, "run_times": {"this_property": ["Our DFT code, r²SCAN single point with band energies, 21 runs (12 atoms, 192 k-points): from 10 s (bands at 171 k-points) to 45 s (bands at 970 k-points) on 16 vCPUs, summing to 9.6 min.", "BoltzTraP2, band interpolation and Boltzmann transport, 5 runs (12 atoms): from 3 s (10 bands, 72 irreducible k-points) to 46 s (10 bands, 2,800 irreducible k-points) on 4 vCPUs (Intel Xeon), summing to 68 s.", "BoltzTraP2, band interpolation and Boltzmann transport (12 atoms, 10 bands, 7,756 irreducible k-points): 3.2 min on 32 vCPUs (Intel Xeon).", "Together these used 4.4 vCPU-hours."]}}